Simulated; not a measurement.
{"subject": "A step of wet etching: the Si–N bond of Si(OSiH₃)(NH₂)₂–NHSiH₃, attacked in water by HO₂⁻, keeping its O–O bond, with 3 further water molecules", "context": "The cluster is a free molecule that stands for one site of silicon oxynitride, with no lattice to hold it. The etchant is met in the SC-1 clean. Clusters and etchants are crossed systematically, so this needn't be a workable etch, and one step's rate isn't a film's etch rate.", "cluster_smiles": "N[Si:1](N)(O[SiH3])[NH:2][SiH3]", "etchant_smiles": "[O-:3]O", "numbered_atoms": "1 is the centre, 2 leaves it, and 3 or an atom like it attacks. Protons on N, O, S and halogens are free to move, so the names are of the starting forms.", "total_charge": -1, "method": {"search": "A learned potential (OrbMol-v2), with a correction for the solvent that we fitted to DFT, searched at random for the complexes, intermediates and saddles, with protons passing directly or by way of the other molecules. It kept only paths on which the named etchant breaks the named bond, though a water may bind the centre too, and which leave the cluster's other bonds whole. So an attack by another of the molecules, on another bond or on a capping group may be faster. Most of that search ran on a quicker network that we taught to copy the potential, which then refined the lowest. All structures are closed shells, so no path by way of radicals, or of the solid's own electrons and holes, was searched.", "structures_and_vibrations": "B3LYP-D4 in PySCF, in a C-PCM continuum of water with SMD's radii (but at least 2 Å for metals), then converged the lowest candidates, followed each saddle downhill to both its ends by relaxations in short steps, and gave the vibrations, by differences of its forces. Its basis is def2-SVP on H to F, and def2-TZVP on heavier atoms without the main groups' f functions, with diffuse functions on N, chalcogens and halogens. Every structure, vibration and energy here is from DFT or beyond. ", "energies": "Final energies are single points by PySCF, in the def2-TZVPD basis with density fitting, in SMD's continuum of water at 25 °C, with SMD18's radii for Br and I and at least 2 Å for each metal. Elements past Kr have def2's scalar-relativistic core potentials, and there is no other relativity, no spin–orbit coupling and no counterpoise correction. The second continuum is C-PCM, with 1.2 times the van der Waals radii (1.32 Å for H, and at least 2.4 Å for metals) and no surface tensions. The values in a vacuum are on the same structures. There most ions with two or more negative charges don't bind their last electrons, which only the basis holds in. CCSD(T) is a composite estimate of its basis limit in a vacuum, with ωB97M-V's solvation energy added: Hartree–Fock in quadruple zeta, MP2's correlation extrapolated from triple and quadruple zeta (both by PySCF), and Psi4's DLPNO-CCSD(T) less its local MP2 in triple zeta, with its normal cut-offs, but for a tight one on pairs and looser ones on triples. The bases are jun-cc-pV(n+d)Z for H, B to F and Al to Cl, cc-pwCVnZ for the d block, and aug-cc-pwCVnZ less its highest diffuse shell for the heavier p block, with core potentials from Cu on. The d block's outer cores and the heavier p block's d shells are correlated, and other cores are frozen. On 14 small reactions of ours, the local approximation was 0.014 eV (0.6% of their mean size) from canonical CCSD(T) on average, and at most 0.04 eV (3%), and bound every complex a little too weakly.", "charges_and_bond_orders": "Charges, Wiberg's bond orders (both in intrinsic atomic orbitals) and frontier levels are ωB97M-V's in SMD. Atoms are numbered by their lines in that point's own structure, and angles are in degrees.", "free_energies": "A free energy adds to each method's energy the zero-point and thermal terms of a rigid rotor and harmonic oscillator, with Grimme's free-rotor entropy for soft modes, at 1 mol/L. Each state is the lowest arrangement that was found for it, with no symmetry number or entropy of conformers, so values are for one bond. Changes of conformer and of hydrogen bonds, the moves of protons away from an intermediate's centre or within the reactants' and products' complexes, and a metal's uptake of water are all taken to be fast.", "barriers_and_rates": "The barrier is the largest rise in free energy along the path, from the separate reactants, their complex, or any intermediate that is reached before that rise's top. B3LYP-D4, with estimated thermal terms, judges which minima off the path are so reached. But where such a minimum seemed deep enough to raise the barrier, and its way in lay within about 30 kJ/mol of that top, ωB97M-V at 25 °C settles it for all methods. Every method's barrier is along the path that is lowest by ωB97M-V, which needn't be its own lowest. Rates are Eyring's, with no tunnelling or recrossing. The continuum is that of pure water at 25 °C at every temperature, which is a rough stand-in for a hot or concentrated bath, and its own entropy is counted in the energy. Bringing molecules together costs a gas's entropy here, so a barrier from the separate reactants probably grows too fast with temperature, by roughly 15 kJ/mol in 100 K, and these rates give no reliable activation energy."}, "known_errors": "These calculations missed their check against measurements, in every method. On 31 measured rates of molecules in water, ωB97M-V's barriers are 13 kJ/mol (17%) off on average, which is over a hundredfold in rate. It orders 49 of 53 clearly different pairs of molecules' rates rightly, but its differences are about as far off as the measured ones are large. Against 19 etch rates of Si, Ge and their compounds, each taken as one site's barrier, it's 27 kJ/mol (30%) off, and orders only 16 of 21 clear pairs rightly, so it doesn't predict selectivities. Its 22 activation energies are 30 kJ/mol (51%) too low on average. No molecule tested an oxidation, fluoride's attack on Si, or any bond of Si or Ge but Si–O, and nothing tested HfO₂, ZrO₂, a low-k film or any III–V compound but AlN. For Si–N bonds, ωB97M-V's barriers are 38 kJ/mol (40%) too low on average against six etch rates of silicon nitride, and they wrongly make it faster than silica in dilute HF. In our own tests, three new searches in place of the one, with an earlier and less thorough way of following them up, moved 102 barriers by 4 kJ/mol (6%) on average, 13 of them by over 10, and by at most 26. Converging and vibrating the structures again in a triple-zeta basis on every atom moved 21 smaller cases' barriers by 1.2 kJ/mol (1.4%) on average, and by at most 4. The forces leave out the grid's response. Adding it, on a finer grid, moved 34 structures' free energies by 0.3 kJ/mol on average (0.4% of a typical barrier), and by at most 3.", "separate_reactants": {"about": "The zero of every level is the cluster alone at 1 mol/L, and the etchant together with its waters at 1 mol/L, each in the continuum. The etchant's waters are arranged as in a further search, for forms with fewer hydrogen bonds, whose softer vibrations lower the free energy. ", "cluster": {"centre": "Si2", "centre's_charge": 1.8, "centre's_neighbours": [{"atoms": "Si2–N4", "group": "NH(Si), which leaves", "length_ang": 1.722, "bond_order": 0.75, "charge": -1.2, "hydrogen_bonds_accepted": 0}, {"atoms": "Si2–N1", "group": "NH₂", "length_ang": 1.71, "bond_order": 0.82, "charge": -1.06, "hydrogen_bonds_accepted": 0, "angle_from_the_leaving_atom": 120}, {"atoms": "Si2–N3", "group": "NH₂", "length_ang": 1.702, "bond_order": 0.84, "charge": -1.05, "hydrogen_bonds_accepted": 0, "angle_from_the_leaving_atom": 108}, {"atoms": "Si2–O6", "group": "O(Si)", "length_ang": 1.654, "bond_order": 0.67, "charge": -1.02, "hydrogen_bonds_accepted": 0, "angle_from_the_leaving_atom": 101}], "highest_filled_eV": -9.398, "lowest_empty_eV": 0.854}, "etchant_with_its_waters": {"molecules": "HO₂⁻ + 3 H₂O", "highest_filled_eV": -8.871, "imaginary_modes_counted_as_real_per_cm": ["54i"]}}, "mechanism": "associative: the centre takes a new group, and the bond breaks afterwards", "lowest_path_found": [{"point": "the reactants' complex", "molecules": "Si₃H₁₁N₃O + HO₂⁻ + 3 H₂O", "free_energy_at_25_C_kJ_per_mol": {"ωB97M-V": 26.6, "PBE0-D3(BJ)": 21.4, "r²SCAN-D4": 18.7, "LC-ωPBE-D3(BJ)": 28.4, "ωB97M-V in C-PCM": 31.2}, "energy_without_thermal_terms_by_ωB97M-V_kJ_per_mol": -45.2, "centre": "Si2", "centre's_charge": 1.8, "centre's_neighbours": [{"atoms": "Si2–N6", "group": "NH(Si), which leaves", "length_ang": 1.705, "bond_order": 0.79, "charge": -1.21, "hydrogen_bonds_accepted": 0}, {"atoms": "Si2–N1", "group": "NH₂", "length_ang": 1.726, "bond_order": 0.78, "charge": -1.02, "hydrogen_bonds_accepted": 1, "angle_from_the_leaving_atom": 111}, {"atoms": "Si2–N3", "group": "NH₂", "length_ang": 1.723, "bond_order": 0.78, "charge": -1.03, "hydrogen_bonds_accepted": 1, "angle_from_the_leaving_atom": 111}, {"atoms": "Si2–O4", "group": "O(Si)", "length_ang": 1.65, "bond_order": 0.7, "charge": -1.01, "hydrogen_bonds_accepted": 0, "angle_from_the_leaving_atom": 105}]}, {"point": "saddle 1", "what": "Between the two ends of its descents, Si2–O9 forms.", "unstable_mode_per_cm": "108i", "that_mode_mostly_changes": ["Si2–O9"], "free_energy_at_25_C_kJ_per_mol": {"ωB97M-V": 49.6, "PBE0-D3(BJ)": 49.5, "r²SCAN-D4": 43.6, "LC-ωPBE-D3(BJ)": 53.3, "ωB97M-V in C-PCM": 50.6}, "energy_without_thermal_terms_by_ωB97M-V_kJ_per_mol": -32.1, "centre": "Si2", "centre's_charge": 1.76, "centre's_neighbours": [{"atoms": "Si2–N6", "group": "NH(Si), which leaves", "length_ang": 1.718, "bond_order": 0.77, "charge": -1.18, "hydrogen_bonds_accepted": 0}, {"atoms": "Si2–N1", "group": "NH₂", "length_ang": 1.727, "bond_order": 0.78, "charge": -1.01, "hydrogen_bonds_accepted": 1, "angle_from_the_leaving_atom": 121}, {"atoms": "Si2–N3", "group": "NH₂", "length_ang": 1.743, "bond_order": 0.74, "charge": -1.01, "hydrogen_bonds_accepted": 1, "angle_from_the_leaving_atom": 112}, {"atoms": "Si2–O4", "group": "O(Si)", "length_ang": 1.689, "bond_order": 0.63, "charge": -1.02, "hydrogen_bonds_accepted": 0, "angle_from_the_leaving_atom": 97}, {"atoms": "Si2–O9", "group": "O(O)", "length_ang": 2.499, "bond_order": 0.16, "charge": -0.55, "hydrogen_bonds_accepted": 2, "angle_from_the_leaving_atom": 81}]}, {"point": "intermediate 1", "what": "an adduct", "molecules": "Si₃H₁₂N₃O₃⁻ + 3 H₂O", "free_energy_at_25_C_kJ_per_mol": {"ωB97M-V": 21.6, "PBE0-D3(BJ)": 24.8, "r²SCAN-D4": 17.5, "LC-ωPBE-D3(BJ)": 25.7, "ωB97M-V in C-PCM": 20.5}, "energy_without_thermal_terms_by_ωB97M-V_kJ_per_mol": -64.2, "centre": "Si2", "centre's_charge": 1.72, "centre's_neighbours": [{"atoms": "Si2–N6", "group": "NH(Si), which leaves", "length_ang": 1.742, "bond_order": 0.74, "charge": -1.17, "hydrogen_bonds_accepted": 0}, {"atoms": "Si2–N1", "group": "NH₂", "length_ang": 1.764, "bond_order": 0.71, "charge": -0.99, "hydrogen_bonds_accepted": 1, "angle_from_the_leaving_atom": 123}, {"atoms": "Si2–N3", "group": "NH₂", "length_ang": 1.765, "bond_order": 0.72, "charge": -1.02, "hydrogen_bonds_accepted": 1, "angle_from_the_leaving_atom": 117}, {"atoms": "Si2–O4", "group": "O(Si)", "length_ang": 1.754, "bond_order": 0.53, "charge": -1.02, "hydrogen_bonds_accepted": 0, "angle_from_the_leaving_atom": 90}, {"atoms": "Si2–O9", "group": "O(O)", "length_ang": 1.909, "bond_order": 0.42, "charge": -0.51, "hydrogen_bonds_accepted": 2, "angle_from_the_leaving_atom": 91}]}, {"point": "saddle 2", "what": "Between the two ends of its descents, H25 moves from O9 to N6.", "unstable_mode_per_cm": "936i", "that_mode_mostly_changes": ["N6–H25", "O9–H25"], "free_energy_at_25_C_kJ_per_mol": {"ωB97M-V": 56.0, "PBE0-D3(BJ)": 48.6, "r²SCAN-D4": 37.7, "LC-ωPBE-D3(BJ)": 57.1, "ωB97M-V in C-PCM": 57.0}, "energy_without_thermal_terms_by_ωB97M-V_kJ_per_mol": -29.7, "note": "By ωB97M-V, with the thermal terms, it lies under a neighbouring minimum, and so is no barrier from that side.", "centre": "Si2", "centre's_charge": 1.72, "centre's_neighbours": [{"atoms": "Si2–N6", "group": "NH(Si), which leaves", "length_ang": 1.964, "bond_order": 0.47, "charge": -1.07, "hydrogen_bonds_accepted": 1}, {"atoms": "Si2–N1", "group": "NH₂", "length_ang": 1.755, "bond_order": 0.74, "charge": -1.0, "hydrogen_bonds_accepted": 1, "angle_from_the_leaving_atom": 92}, {"atoms": "Si2–N3", "group": "NH₂", "length_ang": 1.75, "bond_order": 0.75, "charge": -1.0, "hydrogen_bonds_accepted": 1, "angle_from_the_leaving_atom": 89}, {"atoms": "Si2–O4", "group": "O(Si)", "length_ang": 1.75, "bond_order": 0.55, "charge": -1.03, "hydrogen_bonds_accepted": 0, "angle_from_the_leaving_atom": 172}, {"atoms": "Si2–O8", "group": "O(O)", "length_ang": 1.745, "bond_order": 0.62, "charge": -0.57, "hydrogen_bonds_accepted": 0, "angle_from_the_leaving_atom": 87}], "other_changing_bonds": [{"atoms": "N6–H25", "length_ang": 1.279, "bond_order": 0.42}, {"atoms": "O9–H25", "length_ang": 1.21, "bond_order": 0.42}]}, {"point": "intermediate 2", "what": "an adduct", "molecules": "Si₃H₁₂N₃O₃⁻ + 3 H₂O", "free_energy_at_25_C_kJ_per_mol": {"ωB97M-V": 56.6, "PBE0-D3(BJ)": 53.5, "r²SCAN-D4": 44.1, "LC-ωPBE-D3(BJ)": 59.8, "ωB97M-V in C-PCM": 62.5}, "energy_without_thermal_terms_by_ωB97M-V_kJ_per_mol": -38.2, "centre": "Si2", "centre's_charge": 1.73, "centre's_neighbours": [{"atoms": "Si2–N6", "group": "NH₂(Si), which leaves", "length_ang": 2.088, "bond_order": 0.36, "charge": -0.97, "hydrogen_bonds_accepted": 0}, {"atoms": "Si2–N1", "group": "NH₂", "length_ang": 1.744, "bond_order": 0.75, "charge": -1.01, "hydrogen_bonds_accepted": 1, "angle_from_the_leaving_atom": 90}, {"atoms": "Si2–N3", "group": "NH₂", "length_ang": 1.748, "bond_order": 0.75, "charge": -1.0, "hydrogen_bonds_accepted": 1, "angle_from_the_leaving_atom": 86}, {"atoms": "Si2–O4", "group": "O(Si)", "length_ang": 1.729, "bond_order": 0.58, "charge": -1.03, "hydrogen_bonds_accepted": 0, "angle_from_the_leaving_atom": 174}, {"atoms": "Si2–O8", "group": "O(O)", "length_ang": 1.713, "bond_order": 0.67, "charge": -0.6, "hydrogen_bonds_accepted": 0, "angle_from_the_leaving_atom": 86}]}, {"point": "saddle 3", "what": "Between the two ends of its descents, Si2–N6 breaks.", "unstable_mode_per_cm": "111i", "that_mode_mostly_changes": ["Si2–N6"], "free_energy_at_25_C_kJ_per_mol": {"ωB97M-V": 58.5, "PBE0-D3(BJ)": 58.4, "r²SCAN-D4": 49.4, "LC-ωPBE-D3(BJ)": 66.2, "ωB97M-V in C-PCM": 62.6}, "energy_without_thermal_terms_by_ωB97M-V_kJ_per_mol": -30.6, "centre": "Si2", "centre's_charge": 1.77, "centre's_neighbours": [{"atoms": "Si2–N6", "group": "NH₂(Si), which leaves", "length_ang": 2.501, "bond_order": 0.18, "charge": -1.01, "hydrogen_bonds_accepted": 0}, {"atoms": "Si2–N1", "group": "NH₂", "length_ang": 1.729, "bond_order": 0.78, "charge": -1.01, "hydrogen_bonds_accepted": 1, "angle_from_the_leaving_atom": 84}, {"atoms": "Si2–N3", "group": "NH₂", "length_ang": 1.734, "bond_order": 0.77, "charge": -1.01, "hydrogen_bonds_accepted": 1, "angle_from_the_leaving_atom": 80}, {"atoms": "Si2–O4", "group": "O(Si)", "length_ang": 1.683, "bond_order": 0.64, "charge": -1.03, "hydrogen_bonds_accepted": 0, "angle_from_the_leaving_atom": 175}, {"atoms": "Si2–O8", "group": "O(O)", "length_ang": 1.684, "bond_order": 0.71, "charge": -0.6, "hydrogen_bonds_accepted": 0, "angle_from_the_leaving_atom": 83}]}, {"point": "the products' complex", "molecules": "Si₂H₇N₂O₃⁻ + SiH₅N + 3 H₂O", "free_energy_at_25_C_kJ_per_mol": {"ωB97M-V": 6.0, "PBE0-D3(BJ)": 11.4, "r²SCAN-D4": 0.0, "LC-ωPBE-D3(BJ)": 13.8, "ωB97M-V in C-PCM": 9.4}, "energy_without_thermal_terms_by_ωB97M-V_kJ_per_mol": -63.6, "centre": "Si2", "centre's_charge": 1.83, "centre's_neighbours": [{"atoms": "Si2–N6", "group": "NH₂(Si), which leaves", "length_ang": 4.159, "bond_order": 0, "charge": -1.01, "hydrogen_bonds_accepted": 1}, {"atoms": "Si2–N1", "group": "NH₂", "length_ang": 1.703, "bond_order": 0.83, "charge": -1.05, "hydrogen_bonds_accepted": 0}, {"atoms": "Si2–N3", "group": "NH₂", "length_ang": 1.699, "bond_order": 0.83, "charge": -1.05, "hydrogen_bonds_accepted": 0}, {"atoms": "Si2–O4", "group": "O(Si)", "length_ang": 1.648, "bond_order": 0.68, "charge": -1.01, "hydrogen_bonds_accepted": 0}, {"atoms": "Si2–O8", "group": "O(O)", "length_ang": 1.662, "bond_order": 0.69, "charge": -0.62, "hydrogen_bonds_accepted": 0}], "imaginary_modes_counted_as_real_per_cm": ["6i"]}], "barrier": {"at_25_C_kJ_per_mol": {"ωB97M-V": 58.5, "PBE0-D3(BJ)": 58.4, "r²SCAN-D4": 49.4, "LC-ωPBE-D3(BJ)": 66.2, "ωB97M-V in C-PCM": 62.6}, "range_over_the_methods_kJ_per_mol": 16.8, "that_range_as_percent_of_ωB97M-V's_barrier": 29, "by_ωB97M-V_it_runs": "from the separate reactants to saddle 3", "its_parts_by_ωB97M-V_kJ_per_mol": {"energy_in_a_vacuum": -65.8, "the_continuum": 35.3, "zero_point_energy": 20.3, "thermal_enthalpy": -9.4, "minus_T_times_entropy": 78.2}, "the_same_rise_by_the_structures'_B3LYP-D4_kJ_per_mol": 66.2}, "rates": [{"celsius": 25, "barrier_by_ωB97M-V_kJ_per_mol": 58.5, "log10_of_the_rate_per_second_with_1_mol_per_L_of_etchant": {"ωB97M-V": 2.5, "PBE0-D3(BJ)": 2.6, "r²SCAN-D4": 4.1, "LC-ωPBE-D3(BJ)": 1.2, "ωB97M-V in C-PCM": 1.8}, "log10_of_the_dilute_rate_constant_from_the_separate_reactants_by_ωB97M-V_L_per_mol_s": 2.5}, {"celsius": 80, "barrier_by_ωB97M-V_kJ_per_mol": 72.2, "log10_of_the_rate_per_second_with_1_mol_per_L_of_etchant": {"ωB97M-V": 2.2, "PBE0-D3(BJ)": 2.2, "r²SCAN-D4": 3.5, "LC-ωPBE-D3(BJ)": 1.0, "ωB97M-V in C-PCM": 1.6}}], "other_minima": [{"point": "intermediate 3", "what": "an adduct", "molecules": "Si₃H₁₂N₃O₃⁻ + 3 H₂O", "free_energy_at_25_C_kJ_per_mol": {"ωB97M-V": 21.5, "PBE0-D3(BJ)": 20.1, "r²SCAN-D4": 10.4, "LC-ωPBE-D3(BJ)": 24.0, "ωB97M-V in C-PCM": 26.4}, "energy_without_thermal_terms_by_ωB97M-V_kJ_per_mol": -78.0, "centre": "Si2", "centre's_charge": 1.73, "centre's_neighbours": [{"atoms": "Si2–N6", "group": "NH(Si), which leaves", "length_ang": 1.752, "bond_order": 0.72, "charge": -1.17, "hydrogen_bonds_accepted": 1}, {"atoms": "Si2–N1", "group": "NH₃", "length_ang": 2.001, "bond_order": 0.43, "charge": -0.77, "hydrogen_bonds_accepted": 0, "angle_from_the_leaving_atom": 90}, {"atoms": "Si2–N3", "group": "NH₂", "length_ang": 1.749, "bond_order": 0.75, "charge": -1.01, "hydrogen_bonds_accepted": 1, "angle_from_the_leaving_atom": 124}, {"atoms": "Si2–O4", "group": "O(Si)", "length_ang": 1.744, "bond_order": 0.55, "charge": -1.02, "hydrogen_bonds_accepted": 0, "angle_from_the_leaving_atom": 92}, {"atoms": "Si2–O8", "group": "O(O)", "length_ang": 1.712, "bond_order": 0.67, "charge": -0.59, "hydrogen_bonds_accepted": 0, "angle_from_the_leaving_atom": 117}]}], "net_reaction": {"about": "That bond's reaction with the neutral reagent, between separate molecules in the continuum with no explicit water, each at 1 mol/L but for water, which is pure. Against eight measured equilibria, ωB97M-V's net reactions are 28 kJ/mol (109%) too favourable for the four in which HF replaces a borate's OH, and 6 (47%) off on average for the rest.", "smiles": "N[Si](N)(N[SiH3])O[SiH3] + OO >> N[SiH3] + N[Si](N)(OO)O[SiH3]", "free_energy_at_25_C_kJ_per_mol": {"ωB97M-V": -20.0, "PBE0-D3(BJ)": -14.1, "r²SCAN-D4": -23.8, "LC-ωPBE-D3(BJ)": -12.9, "CCSD(T)": -19.2, "ωB97M-V in C-PCM": -23.7}, "energy_without_thermal_terms_by_ωB97M-V_kJ_per_mol": -17.6}, "other_saddles_or_held_points": {"about": "These are the structures' own B3LYP-D4 energies, with no thermal terms, above the reactants' complex. None is on the paths above.", "list": [{"between": ["intermediate 3", "intermediate 1"], "is_a_saddle": true, "energy_kJ_per_mol": 24.0, "changing_bonds_ang": ["N–H 1.28", "O–H 1.23"]}]}, "starts_in_the_search": 9419, "series": ["Si–NHSiH₃, with NH₂ or OSiH₃ on the centre, in which what changes is the number of OSiH₃ groups on the centre", "Si(OSiH₃)(NH₂)₂–NHSiH₃ with each etchant"], "structures_ang": {"the separate cluster": ["N -0.035 -0.396 -2.389", "Si -0.227 -0.539 -0.695", "N -1.629 -1.474 -0.460", "N 1.040 -1.217 0.255", "Si 2.023 -0.392 1.412", "O -0.251 1.017 -0.133", "Si -1.161 2.187 0.565", "H -0.049 -1.234 -2.967", "H 0.623 0.284 -2.763", "H -2.465 -1.341 -1.025", "H -1.845 -1.887 0.443", "H 1.264 -2.199 0.098", "H 1.221 0.198 2.516", "H 2.969 -1.380 1.990", "H 2.813 0.718 0.814", "H -0.248 3.176 1.188", "H -2.047 1.609 1.606", "H -1.997 2.869 -0.455"], "the reactants' complex": ["N 0.647 -1.584 1.263", "Si 0.157 0.069 1.347", "N 1.623 0.974 1.354", "O -0.800 0.351 2.660", "Si -1.075 1.313 3.962", "N -0.807 0.476 0.001", "Si -2.355 1.228 -0.059", "O 0.686 -2.272 -1.515", "O 0.568 -0.971 -2.179", "O -1.919 -1.084 -3.060", "O 1.704 -1.402 -4.513", "O 2.732 0.330 -1.279", "H -0.030 -2.281 1.577", "H 1.560 -1.819 1.655", "H 2.317 0.761 2.073", "H 1.538 1.987 1.266", "H -0.589 0.641 5.193", "H -2.533 1.551 4.077", "H -0.372 2.610 3.805", "H -0.442 0.091 -0.885", "H -2.421 2.355 0.908", "H -3.483 0.311 0.267", "H -2.582 1.751 -1.430", "H -2.185 -0.169 -3.228", "H 0.702 -2.031 -0.551", "H -0.969 -1.016 -2.731", "H 1.282 -1.241 -3.610", "H 2.657 -1.350 -4.351", "H 2.447 0.571 -0.368", "H 1.938 -0.150 -1.649"], "saddle 1": ["N 0.919 -1.113 -0.837", "Si 0.448 -0.048 0.439", "N 1.431 1.378 0.640", "O 0.748 -1.053 1.763", "Si 1.680 -1.194 3.095", "N -1.210 0.252 0.776", "Si -2.122 -0.452 2.057", "O -0.133 2.613 -1.197", "O -0.170 1.218 -1.625", "O -2.514 0.477 -2.418", "O 1.782 1.068 -3.329", "O -1.557 -2.134 -1.908", "H 1.237 -0.711 -1.716", "H 1.525 -1.885 -0.563", "H 1.478 1.758 1.586", "H 2.377 1.329 0.261", "H 1.727 0.082 3.856", "H 1.106 -2.251 3.962", "H 3.072 -1.573 2.734", "H -1.718 0.833 0.114", "H -3.507 0.078 1.957", "H -1.597 -0.108 3.406", "H -2.197 -1.936 1.991", "H -2.597 0.705 -3.355", "H 0.488 2.502 -0.424", "H -1.605 0.840 -2.132", "H 2.576 1.309 -2.830", "H 1.020 1.146 -2.661", "H -0.700 -1.849 -1.504", "H -1.985 -1.280 -2.139"], "intermediate 1": ["N 0.384 -1.085 -0.921", "Si -0.204 0.092 0.254", "N 0.791 1.506 0.608", "O 0.334 -0.853 1.631", "Si 1.660 -1.533 2.262", "N -1.826 0.073 0.890", "Si -2.295 -0.683 2.359", "O -1.213 2.401 -0.919", "O -0.793 1.057 -1.284", "O -2.903 0.005 -2.597", "O 2.964 -0.375 -1.622", "O 1.341 1.596 -2.949", "H -0.022 -1.058 -1.855", "H 0.381 -2.051 -0.596", "H 1.288 1.514 1.496", "H 1.428 1.817 -0.125", "H 2.805 -0.581 2.318", "H 1.369 -1.987 3.648", "H 2.105 -2.718 1.475", "H -2.554 0.553 0.366", "H -3.760 -0.440 2.513", "H -1.651 -0.134 3.583", "H -2.112 -2.160 2.390", "H -2.124 0.402 -2.126", "H -0.572 2.574 -0.181", "H -2.827 0.323 -3.508", "H 2.061 -0.677 -1.300", "H 3.384 0.018 -0.842", "H 0.546 1.412 -2.391", "H 2.016 0.992 -2.578"], "saddle 2": ["N -0.040 -2.107 -0.625", "Si -0.128 -0.711 0.435", "N 0.564 -0.589 2.038", "O -1.687 -1.157 1.094", "Si -3.228 -0.846 0.676", "N 1.519 0.056 -0.311", "Si 2.772 -0.715 -1.249", "O -0.964 0.651 -0.265", "O -0.229 1.421 -1.264", "O -0.802 -0.711 -3.045", "O 0.457 2.203 2.720", "O 0.156 3.583 0.267", "H -0.720 -2.839 -0.427", "H 0.856 -2.552 -0.810", "H 1.566 -0.731 2.153", "H 0.059 -1.061 2.785", "H -3.669 0.524 1.055", "H -4.103 -1.806 1.406", "H -3.487 -1.028 -0.778", "H 1.948 0.638 0.415", "H 2.308 -0.904 -2.643", "H 3.141 -2.049 -0.704", "H 3.984 0.140 -1.246", "H -0.575 -1.317 -2.297", "H 0.821 0.888 -0.986", "H -0.645 0.170 -2.641", "H 0.339 2.677 1.867", "H 0.467 1.242 2.478", "H -0.017 2.829 -0.364", "H -0.662 4.103 0.268"], "intermediate 2": ["N -0.096 -2.047 -0.744", "Si -0.241 -0.733 0.394", "N 0.549 -0.652 1.951", "O -1.735 -1.273 1.077", "Si -3.288 -0.890 0.757", "N 1.499 0.135 -0.366", "Si 2.914 -0.695 -1.032", "O -1.058 0.649 -0.203", "O -0.505 1.456 -1.294", "O -0.890 -0.509 -3.092", "O 0.582 2.157 2.630", "O 0.273 3.462 0.160", "H -0.705 -2.842 -0.565", "H 0.798 -2.388 -1.087", "H 1.555 -0.791 2.018", "H 0.087 -1.158 2.704", "H -3.672 0.451 1.272", "H -4.145 -1.892 1.449", "H -3.614 -0.948 -0.692", "H 1.798 0.777 0.376", "H 2.487 -1.428 -2.242", "H 3.422 -1.639 -0.011", "H 3.968 0.287 -1.378", "H -0.681 -1.193 -2.415", "H 1.004 0.767 -1.052", "H -0.779 0.324 -2.556", "H 0.462 2.613 1.765", "H 0.527 1.193 2.417", "H -0.057 2.718 -0.451", "H -0.459 4.094 0.210"], "saddle 3": ["N -0.264 -1.994 -0.748", "Si -0.442 -0.778 0.470", "N 0.541 -0.723 1.897", "O -1.885 -1.263 1.188", "Si -3.458 -0.821 1.056", "N 1.681 0.140 -0.481", "Si 2.953 -0.687 -1.330", "O -1.062 0.690 -0.074", "O -0.525 1.448 -1.204", "O -1.069 -0.414 -3.044", "O 0.899 2.058 2.572", "O 0.462 3.426 0.159", "H -0.858 -2.812 -0.614", "H 0.657 -2.295 -1.054", "H 1.530 -0.948 1.819", "H 0.143 -1.211 2.699", "H -3.709 0.505 1.675", "H -4.268 -1.836 1.776", "H -3.904 -0.779 -0.360", "H 2.023 0.700 0.304", "H 3.722 -1.496 -0.353", "H 3.900 0.220 -2.034", "H 2.337 -1.584 -2.338", "H -0.852 -1.129 -2.403", "H 1.064 0.764 -1.042", "H -0.900 0.389 -2.474", "H 0.736 2.543 1.731", "H 0.735 1.108 2.351", "H 0.048 2.692 -0.412", "H -0.237 4.087 0.271"], "the products' complex": ["N -0.701 -0.113 2.723", "Si -1.123 0.028 1.079", "N -2.813 -0.022 0.908", "O -0.535 -1.171 0.112", "Si -0.050 -2.740 0.114", "N 0.821 -0.137 -2.594", "Si -0.852 -0.386 -2.978", "O -0.535 1.474 0.511", "O 0.912 1.611 0.782", "O 2.590 -0.354 0.169", "O 0.955 3.063 2.963", "O 1.464 2.530 -1.684", "H -0.998 -0.929 3.255", "H 0.214 0.207 3.031", "H -3.407 0.611 1.438", "H -3.233 -0.261 0.013", "H 0.757 -3.033 1.324", "H -1.234 -3.636 0.097", "H 0.764 -2.987 -1.097", "H 1.491 -0.446 -3.299", "H -1.705 0.524 -2.181", "H -1.351 -1.775 -2.779", "H -1.002 -0.055 -4.419", "H 1.307 2.274 -0.732", "H 2.645 -0.934 0.941", "H 1.896 0.328 0.410", "H 0.935 2.493 2.129", "H 0.400 2.587 3.598", "H 1.143 -0.448 -1.675", "H 1.247 1.693 -2.156"], "intermediate 3": ["N -1.993 -0.242 0.384", "Si -0.021 0.040 0.572", "N -0.016 -1.235 1.769", "O 1.712 0.219 0.651", "Si 2.883 0.237 -0.484", "N -0.289 1.728 0.959", "Si 0.957 2.780 1.536", "O 0.152 -0.374 -1.080", "O -0.972 -0.290 -2.017", "O -0.251 -3.662 0.233", "O -1.626 -2.791 -2.051", "O -0.937 2.368 -1.982", "H -2.603 0.398 0.896", "H -2.287 -1.193 0.620", "H -0.835 -1.379 2.357", "H 0.828 -1.317 2.333", "H 3.106 -1.101 -1.093", "H 2.639 1.214 -1.577", "H 4.149 0.636 0.192", "H -1.233 2.037 1.186", "H 1.673 2.290 2.744", "H 0.290 4.058 1.912", "H 1.974 3.100 0.504", "H -2.142 -0.133 -0.637", "H -0.130 -2.833 0.760", "H -0.724 -3.369 -0.579", "H -1.374 -1.802 -2.095", "H -1.255 -3.186 -2.852", "H -0.678 2.425 -1.043", "H -0.997 1.376 -2.119"]}, "run_times": ["search by a learned potential (OrbMol-v2) plus a model of solvation (30 atoms): 922 s on 32 vCPUs (Intel Xeon).", "convergence of saddles, with the descents to their ends, by B3LYP-D4 in C-PCM water, in PySCF, 4 runs (30 atoms): 719 to 934 s each on 16 vCPUs (AMD EPYC).", "relaxation of the lowest candidates by B3LYP-D4 in C-PCM water, in PySCF, 5 runs (30 atoms): 359 to 624 s each on 16 vCPUs (AMD EPYC, Intel Xeon).", "vibrations by B3LYP-D4 in C-PCM water, in PySCF, 8 runs (30 atoms): 633 to 1,206 s each on 32 vCPUs (AMD EPYC).", "search by a learned potential (OrbMol-v2) plus a model of solvation, 3 runs (12 to 18 atoms): 136 to 329 s each on 16 vCPUs (AMD EPYC).", "relaxation of the lowest candidates by B3LYP-D4 in C-PCM water, in PySCF (18 atoms): 219 s on 8 vCPUs (AMD EPYC).", "vibrations by B3LYP-D4 in C-PCM water, in PySCF, 2 runs (15 to 18 atoms): 200 to 297 s each on 16 vCPUs (AMD EPYC).", "relaxation of the lowest candidates by B3LYP-D4 in C-PCM water, in PySCF, 4 runs (4 to 15 atoms): 19 to 213 s each on 4 vCPUs (AMD EPYC).", "vibrations by B3LYP-D4 in C-PCM water, in PySCF, 3 runs (4 to 12 atoms): 13 to 170 s each on 4 vCPUs (AMD EPYC).", "search by a learned potential (OrbMol-v2) plus a model of solvation, 2 runs (4 to 7 atoms): 22 to 60 s each on 4 vCPUs (AMD EPYC).", "def2-TZVPD single points in PySCF, in four functionals in SMD water, and in ωB97M-V also in C-PCM and a vacuum, 8 runs (30 atoms): 508 to 963 s each on 8 vCPUs (AMD EPYC, Intel Xeon).", "def2-TZVPD single points in PySCF, in four functionals in SMD water, and in ωB97M-V also in C-PCM and a vacuum, 5 runs (4 to 18 atoms): 22 to 250 s each on 4 vCPUs (AMD EPYC, Intel Xeon)."]}